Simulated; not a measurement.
{"formula": "Gd2Hf2O7", "space_group": "Fd-3m", "property": "refractive index and optical absorption", "method": {"name": "r²SCAN by independent particles, moved to HSE06's gap, without excitons, local fields, phonons or spin–orbit coupling", "program": "dft", "known_error": "We have no test on magnets, and in our tests on 54 other crystals with direct gaps over 1.2 eV, it missed the refractive index measured below the gap by 3% on average."}, "notes": ["In a magnet one shift for all transitions is crude, and those within an ion's own shell, which colour many such crystals, are missing. r²SCAN misplaces the f levels of Gd, so the transitions from or to them are unreliable.", "The remaining notes are on the crystal's structure and ground state.", "The gap in r²SCAN is typically 20 to 30% too narrow, by our tests.", "r²SCAN can choose the wrong magnetic order, or give one to a crystal that really has none."], "caution": "Some of these results are doubtful; see the notes after them.", "values": {"refractive_index_at_long_wavelengths": 2.02, "electronic_permittivity": 4.08, "refractive_index_at_589_nm": 2.05, "abbe_number": 44, "onset_of_direct_absorption_at_1_per_μm_eV": 5.58, "onset_above_band_gap_eV": 0.58, "onset_of_direct_absorption_at_10_per_μm_eV": 5.99, "direct_absorption_at_589_nm_per_μm": 0, "efficiency_of_an_ideal_solar_cell_0.5_μm_thick_by_direct_absorption_percent": 0.0}, "structure": {"origin_choice": 2, "cell": {"a": 10.536}, "sites": [["Gd", "16c", 0, 0, 0], ["Hf", "16d", 0.5, 0.5, 0.5], ["O", "8a", 0.125, 0.125, 0.125], ["O", "48f", 0.4139, 0.125, 0.125]], "relaxed_in": "r²SCAN", "starting_structure": "a calculated one from the Materials Project"}, "ground_state": {"method": "r²SCAN", "program": "dft", "energy_above_hull_meV_per_atom": 0, "magnetic_order": "antiferromagnetic"}, "notes_on_the_results": {"notes": ["Every transition is moved up by 1.04 eV, which makes the least direct gap 5.04 eV, as in HSE06. The band gap in HSE06 is 5.00 eV, and without phonons nothing is absorbed between the two.", "The transition across r²SCAN's least direct gap, at Γ, is weak: its Kane energy 2|p|²/m is 0.30 eV, as a mean over polarisations. That is summed over the 3 transitions within about 0.03 eV of the lowest. The first transition at that point whose mean Kane energy is 1 eV or more lies 1.73 eV higher.", "Direct absorption that is under 1 per μm, but can still matter in a thick piece, begins at the least direct gap of 5.04 eV.", "The polarisations' onsets lie close together: their spread, from where one reaches 1 per μm to where all do, is 0.02 eV.", "Up to 12 eV, the mean ε₂, smoothed, has a peak of 6.6 at 8.4 eV.", "The order of its spins splits polarisations that the given structure makes alike, so the spread of the onsets is unsure, and the birefringence may owe something to that order.", "The onsets share the error of HSE06's gap. In our tests on crystals other than halides to which it gave 4 to 6 eV, HSE06 missed 14 measured band gaps by 0.4 eV on average, nearly always too narrow, and 28 edges of absorption by as much, either way."]}, "run_times": {"this_property": ["HSE06 single point (22 atoms, 16 k-points, spin-polarised): 28 s on 16 vCPUs (AMD EPYC).", "r²SCAN single point with independent-particle optics, 2 runs (22 atoms, 5×5×5 k-mesh, spin-polarised): 38 s (1 k-point for the optics, 106 empty bands) and 12 min (132 empty bands) on 16 vCPUs.", "Together these used 3.5 vCPU-hours."]}}